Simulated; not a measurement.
{"material": "amorphous TeO₂", "defect": "W in place of Te", "method": "These results are calculated by density functional theory, in the hybrid HSE06 unless a key names another functional. The film is modelled by 6 periodic cells, with no surface, which were chosen from 8 for a low energy and a wide gap. First the learned potential PET-MAD-S 1.6 quenched them from the melt at about 50 K/ps, with springs to keep hot anions from pairing. r²SCAN then aged each by keeping whichever of over 100 local disturbances lowered it, and r²SCAN+rVV10 relaxed it to zero stress. Plain r²SCAN then relaxed its atoms once more. Each site is a random Te atom of a cell. The film only relaxes about the defect, and isn't melted or annealed with it, so an impurity that was there during growth may be bonded otherwise. Our plane-wave PAW DFT code relaxed each charge at fixed volume and spin, first in r²SCAN (500 eV) from distorted starts and from the neighbouring charges' structures, and then in HSE06 (450 eV) from the best of those, at Γ. Spin–orbit coupling and zero-point motion are left out. Charged cells have Kumagai and Oba's correction, and vertical levels that of Gake et al., both in our own code, with the film's dielectric constants from perturbation theory in r²SCAN, at Γ in one to three of its cells.", "known_error": "In our tests, mostly on vacancies, H and main-group guests in oxides and nitrides, a site's thermodynamic level in HSE06 moved by 0.05 eV in VASP at the same structures (root mean square), by 0.2 in a cell four times as large, and by 0.2 with 60% more starts, which moved a mean of six sites by 0.1. Most hardly moved, and a few by 1 eV or more. Those starts moved HSE06's vertical levels by 0.4 eV, and formation energies in both HSE06 and r²SCAN by 0.2, apart from two sites in Si₃N₄. Where we compared them, HSE06's gaps of such cells lay from about 1.5 eV under measured ones (SiO₂ and AlN) to about 1 over (Nb₂O₅), so whether a level near an edge is in a real film's gap isn't settled.", "check_against_measurements": "In HSE06, eleven vertical levels in amorphous oxides were 0.9 eV from measured absorption, photoemission and detrapping energies (root mean square), which misses our bar of 0.6, though an absorption also has the attraction that these leave out. The error in a change was 1.2 eV, against 2.1 for predicting none. HSE06's thermodynamic levels in two silicate glasses failed against redox potentials in melts: under 80% of pairs were in order, and changes were worse than predicting none. A melt compensates each charge and these cells don't, and the errors follow the defect's charge, by about 1 eV for each unit.", "warnings": [], "definitions": "A level is the Fermi level at which two relaxed charges are equal in energy, whatever barrier lies between them. A vertical level keeps the atoms of its first charge, and has no attraction between electron and hole. Each method's edges are its own highest filled and lowest empty levels of the same cell with nothing added. They can be tail states, and they and the film's own traps can lie on the miscoordinated atoms that a fast quench leaves. U is the level at which a charge gains an electron less that at which it loses one. It is given only at sites where every carrier is on or beside the defect, and the spin on the W changes in both steps with no bond between anions made or broken, so its mean needn't be the difference of the mean levels. A carrier counts as spread if under about half of it lies in a sphere of 15 atoms' volume. So small a cell can't hold a shallow, hydrogen-like state. A state with no unpaired electron is spin-restricted. Each method has its own state of each charge, which is the lowest that it found, except that one with a spread carrier has to be 0.7 eV lower to count, and one with a carrier trapped elsewhere 0.5 eV. Charges that weren't tried can be lower, as the film itself can trap further carriers. A bond is any contact within 0.45 Å of the covalent radii's sum that no third atom bridges at over 80°. Formation energies have the Fermi level at the method's own valence edge, and exchange atoms with bcc W and trigonal Te. They leave out what the glass itself gained, where undoing the defect shows a gain. If the W held all the change, its formal valence would be the charge plus 4.", "charges_tried": ["+2", "+1", "0", "−1"], "sites": 6, "levels": [{"charges": "+2/+1", "above_valence_edge_in_hse06_ev": {"mean": 2.79, "standard_deviation": 0.21, "sites": 6}, "below_conduction_edge_in_hse06_ev": {"mean": 1.13, "standard_deviation": 0.19, "sites": 6}, "above_valence_edge_by_site_in_hse06_ev": [3.1, 2.57, 2.7, 3.01, 2.62, 2.75], "above_valence_edge_where_all_carriers_are_on_or_beside_the_defect_in_hse06_ev": {"mean": 2.83, "standard_deviation": 0.22, "sites": 5}, "above_valence_edge_in_r2scan_ev": {"mean": 2.37, "standard_deviation": 0.21, "sites": 6}, "notes_on_hse06": ["At 1 of the 6 sites a carrier lies mainly on the film's atoms beyond the defect's first neighbours at charge +1, in a trap that the film has anyway or that the defect made."]}, {"charges": "+1/0", "above_valence_edge_in_hse06_ev": {"mean": 2.08, "standard_deviation": 0.43, "sites": 6}, "below_conduction_edge_in_hse06_ev": {"mean": 1.84, "standard_deviation": 0.45, "sites": 6}, "above_valence_edge_by_site_in_hse06_ev": [1.78, 1.92, 1.81, 1.97, 2.06, 2.93], "above_valence_edge_in_r2scan_ev": {"mean": 1.48, "standard_deviation": 0.46, "sites": 6}, "notes_on_hse06": ["At 5 of the 6 sites a carrier lies mainly on the film's atoms beyond the defect's first neighbours at charge 0, in a trap that the film has anyway or that the defect made.", "At 2 of the 6 sites neither charge is the lowest anywhere in the gap.", "At 1 of the 6 sites a carrier lies mainly on the film's atoms beyond the defect's first neighbours at charge +1, in a trap that the film has anyway or that the defect made."]}, {"charges": "0/−1", "above_valence_edge_in_hse06_ev": {"mean": 2.69, "standard_deviation": 0.47, "sites": 6}, "below_conduction_edge_in_hse06_ev": {"mean": 1.23, "standard_deviation": 0.45, "sites": 6}, "above_valence_edge_by_site_in_hse06_ev": [3.22, 2.83, 2.9, 2.37, 2.91, 1.92], "above_valence_edge_in_r2scan_ev": {"mean": 2.27, "standard_deviation": 0.48, "sites": 6}, "notes_on_hse06": ["At 5 of the 6 sites a carrier lies mainly on the film's atoms beyond the defect's first neighbours at charge 0 and −1, in a trap that the film has anyway or that the defect made.", "At 1 of the 6 sites a carrier lies mainly on the film's atoms beyond the defect's first neighbours at charge −1, in a trap that the film has anyway or that the defect made."]}, {"charges": "+2/0", "above_valence_edge_in_hse06_ev": {"mean": 2.43, "standard_deviation": 0.22, "sites": 6}, "below_conduction_edge_in_hse06_ev": {"mean": 1.49, "standard_deviation": 0.23, "sites": 6}, "above_valence_edge_by_site_in_hse06_ev": [2.44, 2.25, 2.25, 2.49, 2.34, 2.84], "above_valence_edge_where_all_carriers_are_on_or_beside_the_defect_in_hse06_ev": {"mean": 2.34, "sites": 1}, "above_valence_edge_in_r2scan_ev": {"mean": 1.93, "standard_deviation": 0.24, "sites": 6}, "notes_on_hse06": ["At 5 of the 6 sites a carrier lies mainly on the film's atoms beyond the defect's first neighbours at charge 0, in a trap that the film has anyway or that the defect made."]}, {"charges": "+1/−1", "above_valence_edge_in_hse06_ev": {"mean": 2.39, "standard_deviation": 0.12, "sites": 6}, "below_conduction_edge_in_hse06_ev": {"mean": 1.54, "standard_deviation": 0.12, "sites": 6}, "above_valence_edge_by_site_in_hse06_ev": [2.5, 2.38, 2.36, 2.17, 2.49, 2.42], "above_valence_edge_in_r2scan_ev": {"mean": 1.87, "standard_deviation": 0.16, "sites": 6}, "notes_on_hse06": ["At 5 of the 6 sites a carrier lies mainly on the film's atoms beyond the defect's first neighbours at charge −1, in a trap that the film has anyway or that the defect made.", "At 1 of the 6 sites a carrier lies mainly on the film's atoms beyond the defect's first neighbours at charge +1 and −1, in a trap that the film has anyway or that the defect made."]}, {"charges": "+2/−1", "above_valence_edge_in_hse06_ev": {"mean": 2.52, "standard_deviation": 0.1, "sites": 6}, "below_conduction_edge_in_hse06_ev": {"mean": 1.4, "standard_deviation": 0.07, "sites": 6}, "above_valence_edge_by_site_in_hse06_ev": [2.7, 2.44, 2.47, 2.45, 2.53, 2.53], "above_valence_edge_in_r2scan_ev": {"mean": 2.04, "standard_deviation": 0.08, "sites": 6}, "notes_on_hse06": ["At all 6 sites a carrier lies mainly on the film's atoms beyond the defect's first neighbours at charge −1, in a trap that the film has anyway or that the defect made."]}], "vertical_levels": [{"from_charge": "+2", "to_charge": "+1", "above_valence_edge_in_hse06_ev": {"mean": 3.68, "standard_deviation": 0.2, "sites": 3}, "below_conduction_edge_in_hse06_ev": {"mean": 0.24, "standard_deviation": 0.21, "sites": 3}, "above_valence_edge_by_site_in_hse06_ev": [null, 3.66, 3.49, null, null, 3.88], "notes_on_hse06": ["At 3 of the 6 sites there is no value, as a carrier lay away from the defect, the orbital nearest the gap wasn't the defect's, the changed state wasn't found on it, or a calculation failed. The mean leaves such sites out."]}, {"from_charge": "+1", "to_charge": "+2", "above_valence_edge_in_hse06_ev": {"mean": 1.62, "standard_deviation": 0.11, "sites": 5}, "below_conduction_edge_in_hse06_ev": {"mean": 2.31, "standard_deviation": 0.08, "sites": 5}, "above_valence_edge_by_site_in_hse06_ev": [1.74, 1.5, 1.6, 1.55, null, 1.72], "notes_on_hse06": ["At 1 of the 6 sites there is no value, as a carrier lay away from the defect, the orbital nearest the gap wasn't the defect's, the changed state wasn't found on it, or a calculation failed. The mean leaves such sites out."]}], "states_in_hse06": [{"charge": "+2", "sites_where_it_is_the_lowest_of_the_charges_tried_somewhere_in_the_gap": 6, "sites_by_unpaired_electrons": {"0": 6}, "bonds_of_the_added_W": {"O": {"mean_number": 5.5, "mean_length_angstrom": 1.92}}, "formation_energy_in_r2scan_ev": {"mean": -7.43, "standard_deviation": 0.73, "sites": 6}}, {"charge": "+1", "sites_by_where_its_carriers_lie": {"on or beside the defect": 5, "some trapped elsewhere in the film": 1}, "sites_where_it_is_the_lowest_of_the_charges_tried_somewhere_in_the_gap": 0, "sites_by_unpaired_electrons": {"1": 6}, "sites_by_element_with_most_spin": {"W": 5, "Te": 1}, "the_guests_spin_and_bonds_are_of": "the 5 of these sites with no carrier elsewhere", "spin_on_the_added_W_where_the_state_has_unpaired_electrons": {"mean": 0.72, "standard_deviation": 0.02, "sites": 5}, "bonds_of_the_added_W": {"O": {"mean_number": 5.8, "mean_length_angstrom": 1.98}}, "formation_energy_in_r2scan_ev": {"mean": -5.06, "standard_deviation": 0.78, "sites": 6}}, {"charge": "0", "sites_by_where_its_carriers_lie": {"some trapped elsewhere in the film": 5, "on or beside the defect": 1}, "sites_where_it_is_the_lowest_of_the_charges_tried_somewhere_in_the_gap": 4, "sites_by_unpaired_electrons": {"0": 5, "2": 1}, "sites_by_element_with_most_spin": {"W": 1}, "the_guests_spin_and_bonds_are_of": "the 1 of these sites with no carrier elsewhere", "bonds_of_the_added_W": {"O": {"mean_number": 5.0, "mean_length_angstrom": 1.88}}, "formation_energy_in_r2scan_ev": {"mean": -3.58, "standard_deviation": 0.55, "sites": 6}}, {"charge": "−1", "sites_by_where_its_carriers_lie": {"some trapped elsewhere in the film": 6}, "sites_where_it_is_the_lowest_of_the_charges_tried_somewhere_in_the_gap": 6, "sites_by_unpaired_electrons": {"1": 6}, "sites_by_element_with_most_spin": {"Te": 4, "W": 2}, "spin_on_the_added_W_where_the_state_has_unpaired_electrons": {"mean": 0.24, "standard_deviation": 0.37, "sites": 6}, "bonds_of_the_added_W": {"O": {"mean_number": 5.5, "mean_length_angstrom": 1.93}}, "formation_energy_in_r2scan_ev": {"mean": -1.31, "standard_deviation": 0.77, "sites": 6}}], "film": {"cells": 6, "atoms_in_a_cell": {"O": 68, "Te": 34}, "atoms_of_all_its_cells_by_number_of_bonds_in_r2scan": {"O": {"1": 22, "2": 363, "3": 23}, "Te": {"3": 36, "4": 129, "5": 39}}, "density_in_r2scan_rvv10_g_per_cm3": 5.56, "static_dielectric_constant_in_r2scan": 26.13, "electronic_dielectric_constant_in_r2scan": 4.64, "gap_in_hse06_ev": 3.92, "gap_in_r2scan_ev": 3.1, "cells_found_to_trap_one_hole_stably_with_nothing_added_in_hse06": "6 of 6", "level_of_that_hole_above_valence_edge_in_hse06_ev": {"mean": 0.71, "standard_deviation": 0.07, "sites": 6}, "cells_found_to_trap_one_electron_stably_with_nothing_added_in_hse06": "6 of 6", "level_of_that_electron_above_valence_edge_in_hse06_ev": {"mean": 3.03, "standard_deviation": 0.13, "sites": 6}}, "run_times": ["a batch of r²SCAN relaxations in our DFT code, 210 runs (102 atoms): 14 to 901 s each on 16 vCPUs (AMD EPYC, Intel Xeon).", "a batch of HSE06 relaxations in our DFT code, 40 runs (102 atoms): 55 to 903 s each on 16 vCPUs (AMD EPYC).", "a batch of HSE06 single points in our DFT code, 5 runs (102 atoms): 42 to 208 s each on 16 vCPUs (AMD EPYC)."]}